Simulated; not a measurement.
{"formula": "SrB2S4", "space_group": "Cc", "property": "refractive index and optical absorption", "method": {"name": "r²SCAN by independent particles, moved to HSE06's gap, without excitons, local fields, phonons or spin–orbit coupling", "program": "dft", "known_error": "In our tests on 54 crystals with direct gaps over 1.2 eV, it missed the refractive index measured below the gap by 3% on average, while Abbe numbers were about a quarter too high, and absorption near the edge was often only half the measured."}, "notes": ["The onsets share the error of HSE06's gap. In our tests on 150 semiconductors to which it gave 1 to 4 eV, HSE06 missed the measured gap by 0.3 eV on average, and was up to about 1 eV too narrow in ionic ones.", "Coordinates of k are in the reciprocal axes of the conventional cell.", "The remaining notes are on the crystal's structure and ground state.", "The gap in r²SCAN is typically 20 to 30% too narrow, by our tests."], "values": {"refractive_index_at_long_wavelengths": 2.19, "electronic_permittivity": 4.8, "refractive_index_at_589_nm": 2.27, "refractive_index_at_589_nm_by_polarisation": {"at 46° from a": 2.21, "along b": 2.28, "at 26° from c": 2.32}, "birefringence_at_long_wavelengths": 0.101, "birefringence_at_589_nm": 0.111, "abbe_number": 20, "onset_of_direct_absorption_at_1_per_μm_eV": 3.9, "onset_above_band_gap_eV": 0.25, "onset_of_direct_absorption_at_10_per_μm_eV": 4.37, "direct_absorption_at_589_nm_per_μm": 0, "efficiency_of_an_ideal_solar_cell_0.5_μm_thick_by_direct_absorption_percent": 0.1}, "structure": {"cell": {"a": 6.527, "b": 15.274, "c": 6.018, "beta": 109.6}, "sites": [["Sr", "4a", 0, 0.157, 0], ["B", "4a", 0.0759, 0.4813, 0.8921], ["B", "4a", 0.3023, 0.1357, 0.5715], ["S", "4a", 0.0993, 0.2189, 0.5142], ["S", "4a", 0.2606, 0.4921, 0.7073], ["S", "4a", 0.3189, 0.0555, 0.7965], ["S", "4a", 0.4671, 0.1373, 0.381]], "relaxed_in": "r²SCAN", "starting_structure": "a guess, made by putting other elements into another crystal's structure, and relaxing or resizing it with learned potentials"}, "ground_state": {"method": "r²SCAN", "program": "dft", "energy_above_hull_meV_per_atom": 9, "magnetic_order": "none"}, "notes_on_the_results": {"notes": ["Every transition is moved up by 0.64 eV, which makes the least direct gap 3.87 eV, as in HSE06. The band gap in HSE06 is 3.66 eV, and without phonons nothing is absorbed between the two.", "The transition across r²SCAN's least direct gap, at a point near k = (0.46, 0, −0.53), is weak: its Kane energy 2|p|²/m is 0.42 eV, as a mean over polarisations. The first transition at that point whose mean Kane energy is 1 eV or more lies 1.26 eV higher.", "Some polarisation reaches 1 per μm at 3.87 eV, and at 4.09 eV all of them do, a spread of 0.22 eV. The first polarisation lies along b and the last nearly perpendicular to the bc plane, 90° apart.", "Up to 11 eV, the mean ε₂, smoothed by 0.1 eV, has peaks of 3.9 at 4.8 eV and 7.6 at 8.1 eV.", "The remaining notes are on the crystal's structure and ground state.", "The crystal lies 9 meV per atom above another structure of this formula, a measured one (COD 4027828) in space group P2_1/c."]}, "run_times": {"this_property": ["HSE06 single point with band energies (14 atoms, 20 k-points, bands at 5 k-points): 15 s on 16 vCPUs (AMD EPYC).", "r²SCAN single point with independent-particle optics (14 atoms, 60 k-points, 105 bands, k·p interpolation between the k-points): 60 s on 4 vCPUs (AMD EPYC).", "r²SCAN single point with independent-particle optics (14 atoms, 60 k-points, 1 k-point for the optics, 36 empty bands): 27 s on 4 vCPUs (AMD EPYC).", "Together these used 9.8 vCPU-minutes."]}}